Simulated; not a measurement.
{"material": "amorphous SiO₂/largely crystalline HfO₂ with an oxide layer of 75% Ho and 25% Ti", "family": "dipole layers between amorphous silica and largely crystalline hafnia", "design": {"dopant": "Ti", "codopant": "Ho", "share": 75}, "added_cations_1e14_per_cm2": {"Ho": 5.44, "Ti": 1.81}, "method": "Learned potentials made this structure. NEP89 quenched the two films, and PET-MAD relaxed them, and then, with every mass set to 25 u, melted the middle of the stack at 5000 K, held it at 3200 K for 4.5 ps, cooled it to 1400 K in 9 ps and then to 100 K, and relaxed it. r²SCAN in our DFT code at 500 eV (PAW, Γ point, dipole correction) then relaxed it for up to 12 steps, towards 0.12 eV/Å. Atoms tagged 0 stayed where the potentials put them, and those tagged 2 moved as one body. The undoped stacks' and crystalline oxides' values were calculated beforehand in our DFT code, with the same PAW files. A threshold shift is the vacuum step of a blank, which is the same stack with a layer of HfO₂, less this stack's. The learned potential is poor for open 4f shells, so it melted Y in place of Ho, and only the DFT relaxation tells the two apart. There Ho is trivalent, with its 4f electrons held in the core, so their levels are left out of the gap.", "check_against_measurements": "This method missed its check: for six elements, differences between mean shifts were 0.32 V off, where 0.25 was allowed and predicting no change gives 0.44. That supports a large change's direction, and not its size. The other quantities are unchecked. No measured shift was compared for Ho. Measured with Ti alone, in other stacks: about +0.25 V for 1 nm of its oxide (Maeng et al., Applied Physics Letters 96, 082905, 2010).", "limits": "There is no silicon channel, gate metal or fixed charge, and the layer was put at the interface by hand. The potentials have no explicit long-range electrostatics. PET-MAD's energies favour large dipoles more than r²SCAN's do, so it probably exaggerates differences between layers. The slab's free faces can set its gap. The melt's height is fixed by an assumed volume for each oxide, which the added thickness mostly repeats.", "note": "This is one small glass. Its step scatters from glass to glass by 0.6 to 1.2 V, depending on the layer, so only the mean of many is a prediction. A state's shares are as our DFT code divides it among the atoms, and another division would give other shares.", "caution": "Some of these results are doubtful; see the notes after them.", "zero_of_the_shifts": "The blank only adds HfO₂ to HfO₂, which should shift nothing, yet its vacuum step lies 0.26 ± 0.05 V from that of the stack with no layer, for an unknown cause. So the zero of these shifts is unsure by about that much, and those from the blank were mostly more negative than the measured ones. This layer's mean shift is negative from the blank and positive from the stack with no layer, so the calculation doesn't show which way it moves a threshold.", "threshold_shift_of_all_cells_V": {"mean": -0.199, "standard_error": 0.074, "cells": 127, "mean_from_the_stack_with_no_layer": 0.061}, "r2SCAN": {"vacuum_step_hafnia_less_silica_eV": -0.267, "slab_gap_eV": 3.055, "highest_filled_state_shares": {"O": 0.96, "Si": 0.0, "Hf": 0.04, "Ho": 0.0, "Ti": 0.0}, "lowest_empty_state_shares": {"O": 0.21, "Si": 0.02, "Hf": 0.01, "Ho": 0.01, "Ti": 0.76}, "threshold_shift_V": -0.529, "largest_force_left_eV_per_angstrom": 0.092, "dopants": {"Ho": {"effective_coordination_number": 5.35, "oxygen_bond_angstrom": 2.249, "share_of_its_oxygens_on_Si": 0.19, "share_of_its_oxygens_on_Hf": 0.78}, "Ti": {"effective_coordination_number": 3.93, "oxygen_bond_angstrom": 1.839, "share_of_its_oxygens_on_Si": 0.5, "share_of_its_oxygens_on_Hf": 0.5}}, "Si_O_Si_bridges": 44, "oxygens_on_one_Si": 8, "O_O_bonds": 0}, "structure_from_the_learned_potentials": {"cell_angstrom": [10.5, 10.5, 29.0], "elements": "O Si O O Si O O O Si O O O Si Si O O Si O O Si Si Si O O O O O O O Si Si O O Si O Si Si O Si O O O O O O O Si O O Si O Si O Si O Si O O O Si O O O Si O O Si Si O O O O O O Hf O O Hf O Hf O Hf O O Hf O O O O O O Hf O O Hf Hf O O Hf O Hf O O O O O O Hf Hf Hf O Hf O Hf Hf O Hf O O O O Hf O O O Hf Hf O O Hf O O O Hf O O Hf O O O Hf O O O Ho O O Ho O Ho O O Ho O O Ho Ti O O O O Ti O O Ho", "tags": "111010011110011110000000011011011100110100001000111110100110100100001011222122221211212122112121111122112111112221121122112212211222121112221221111111111111111111111", "positions_angstrom": [[3.142, 7.764, 12.245], [6.949, 8.619, 13.041], [5.946, 6.127, 9.149], [5.727, 4.44, 7.302], [4.356, 8.479, 11.495], [9.86, 3.636, 5.902], [4.069, 10.345, 7.64], [7.864, 7.342, 10.382], [0.819, 1.947, 11.87], [6.8, 3.714, 9.509], [7.319, 5.021, 11.845], [3.89, 1.062, 5.298], [5.192, 7.603, 6.086], [7.153, 2.134, 9.584], [0.8, 4.744, 9.821], [3.201, 5.8, 9.162], [1.595, 6.057, 9.277], [2.062, 2.992, 5.651], [9.553, 6.292, 6.06], [6.739, 4.906, 8.459], [4.602, 10.347, 6.095], [10.162, 10.208, 6.528], [0.714, 2.523, 7.838], [4.682, 3.587, 5.214], [3.867, 2.398, 7.557], [9.769, 5.891, 11.72], [2.201, 1.238, 12.266], [0.279, 1.008, 5.73], [8.668, 1.927, 8.999], [8.476, 8.584, 9.417], [3.622, 2.554, 5.937], [1.358, 7.122, 10.487], [6.44, 5.133, 15.235], [8.198, 6.4, 11.659], [6.201, 0.14, 6.263], [4.479, 6.776, 8.93], [1.537, 7.683, 12.027], [0.518, 1.597, 10.305], [4.22, 1.172, 8.582], [3.406, 1.266, 9.956], [7.399, 4.626, 5.326], [4.439, 8.884, 5.388], [8.222, 4.952, 7.773], [5.248, 6.187, 5.291], [5.855, 1.325, 9.024], [1.017, 6.368, 7.767], [5.783, 4.693, 5.709], [9.318, 7.638, 8.396], [1.185, 6.823, 13.396], [10.495, 4.524, 11.198], [4.25, 10.064, 11.713], [3.664, 1.08, 11.574], [9.495, 9.208, 13.907], [8.778, 4.847, 6.226], [4.676, 1.991, 12.374], [7.301, 9.563, 6.766], [8.658, 9.953, 5.987], [0.925, 3.568, 12.156], [5.661, 7.97, 12.291], [10.303, 7.266, 7.151], [7.173, 2.126, 11.272], [10.142, 0.188, 8.082], [4.367, 7.405, 7.456], [7.883, 3.485, 11.897], [7.586, 9.566, 8.368], [0.325, 8.695, 6.498], [10.347, 1.604, 8.849], [0.586, 2.57, 6.223], [7.962, 7.312, 12.989], [6.732, 8.081, 6.363], [9.169, 9.524, 10.511], [4.401, 8.039, 9.951], [8.771, 9.456, 21.772], [5.272, 6.733, 21.971], [1.772, 8.208, 23.357], [7.221, 8.502, 19.639], [3.513, 1.812, 23.78], [0.018, 0.371, 22.25], [5.265, 4.204, 21.774], [0.018, 5.62, 22.258], [7.005, 0.438, 20.168], [5.274, 8.207, 23.361], [6.687, 5.302, 20.126], [0.251, 7.124, 16.222], [7.019, 0.369, 22.258], [7.565, 7.352, 16.448], [7.017, 1.809, 23.786], [6.157, 3.044, 18.142], [0.022, 9.503, 23.724], [1.769, 6.733, 21.969], [3.383, 4.402, 15.338], [0.184, 6.585, 18.43], [1.768, 1.484, 21.965], [1.945, 10.268, 17.843], [8.766, 2.956, 23.362], [1.552, 9.459, 19.648], [8.253, 3.05, 16.368], [8.24, 0.017, 17.731], [9.318, 2.173, 14.935], [3.582, 5.47, 19.917], [1.766, 2.955, 23.358], [7.025, 9.503, 23.734], [2.04, 7.656, 18.969], [8.007, 3.004, 13.457], [3.521, 7.063, 23.78], [5.337, 5.654, 17.59], [0.108, 3.745, 15.402], [5.167, 4.082, 19.598], [1.893, 3.666, 16.447], [3.54, 6.62, 18.097], [0.018, 1.808, 23.782], [3.519, 5.62, 22.256], [8.77, 6.734, 21.97], [1.633, 0.14, 15.965], [1.953, 4.089, 19.644], [8.768, 1.486, 21.968], [8.697, 9.895, 19.608], [0.382, 5.433, 20.058], [3.524, 9.505, 23.732], [0.023, 7.061, 23.785], [10.16, 1.257, 12.822], [6.919, 1.503, 17.074], [5.277, 9.454, 21.776], [5.269, 1.482, 21.972], [7.772, 0.781, 15.2], [8.772, 8.207, 23.358], [7.018, 5.619, 22.259], [3.726, 3.683, 17.787], [5.61, 2.109, 15.581], [3.518, 0.37, 22.255], [7.009, 4.251, 23.735], [1.775, 9.454, 21.771], [3.469, 10.364, 20.028], [5.266, 2.957, 23.36], [5.36, 0.374, 17.968], [0.032, 0.222, 20.13], [5.468, 9.645, 19.588], [8.76, 4.206, 21.777], [7.023, 7.059, 23.786], [1.766, 4.204, 21.775], [5.092, 3.935, 16.222], [0.011, 4.251, 23.731], [3.514, 4.254, 23.732], [10.088, 8.429, 19.019], [8.646, 5.257, 15.901], [1.744, 5.33, 17.783], [2.006, 9.081, 14.845], [5.614, 7.084, 15.529], [8.993, 5.669, 17.94], [7.105, 6.688, 18.594], [7.447, 10.034, 12.46], [4.882, 8.035, 18.502], [8.56, 9.282, 15.825], [3.318, 7.083, 16.091], [3.581, 2.817, 20.127], [6.355, 1.289, 13.478], [1.68, 7.355, 15.104], [6.498, 8.884, 14.578], [10.297, 0.646, 15.8], [1.377, 2.744, 18.309], [9.237, 3.532, 11.026], [9.677, 9.903, 12.323], [0.809, 9.116, 12.024], [2.648, 1.786, 16.054], [3.423, 1.498, 18.359]]}, "structure_after_r2SCAN": {"cell_angstrom": [10.5, 10.5, 29.0], "elements": "O Si O O Si O O O Si O O O Si Si O O Si O O Si Si Si O O O O O O O Si Si O O Si O Si Si O Si O O O O O O O Si O O Si O Si O Si O Si O O O Si O O O Si O O Si Si O O O O O O Hf O O Hf O Hf O Hf O O Hf O O O O O O Hf O O Hf Hf O O Hf O Hf O O O O O O Hf Hf Hf O Hf O Hf Hf O Hf O O O O Hf O O O Hf Hf O O Hf O O O Hf O O Hf O O O Hf O O O Ho O O Ho O Ho O O Ho O O Ho Ti O O O O Ti O O Ho", "tags": "111010011110011110000000011011011100110100001000111110100110100100001011222122221211212122112121111122112111112221121122112212211222121112221221111111111111111111111", "positions_angstrom": [[3.132, 7.875, 12.176], [6.957, 8.636, 12.962], [5.95, 6.126, 9.146], [5.727, 4.44, 7.302], [4.38, 8.541, 11.451], [9.86, 3.636, 5.902], [4.069, 10.345, 7.64], [7.849, 7.399, 10.377], [0.838, 1.974, 11.85], [6.787, 3.694, 9.482], [7.293, 5.041, 11.738], [3.89, 1.062, 5.298], [5.192, 7.603, 6.086], [7.155, 2.116, 9.538], [0.824, 4.769, 9.815], [3.211, 5.801, 9.167], [1.608, 6.075, 9.263], [2.062, 2.992, 5.651], [9.553, 6.292, 6.06], [6.739, 4.906, 8.459], [4.602, 10.347, 6.095], [10.162, 10.208, 6.528], [0.714, 2.523, 7.838], [4.682, 3.587, 5.214], [3.867, 2.398, 7.557], [9.744, 5.912, 11.664], [2.222, 1.271, 12.253], [0.279, 1.008, 5.73], [8.666, 1.927, 8.948], [8.483, 8.599, 9.399], [3.622, 2.554, 5.937], [1.353, 7.198, 10.399], [6.389, 5.157, 14.986], [8.178, 6.416, 11.622], [6.201, 0.14, 6.263], [4.479, 6.776, 8.93], [1.539, 7.775, 11.925], [0.518, 1.597, 10.297], [4.22, 1.172, 8.582], [3.375, 1.256, 9.929], [7.399, 4.626, 5.326], [4.439, 8.884, 5.388], [8.222, 4.952, 7.773], [5.248, 6.187, 5.291], [5.848, 1.309, 9.004], [1.017, 6.368, 7.767], [5.783, 4.693, 5.709], [9.318, 7.638, 8.396], [1.154, 6.863, 13.226], [10.483, 4.546, 11.164], [4.345, 10.138, 11.699], [3.68, 1.134, 11.541], [9.492, 9.179, 13.767], [8.778, 4.847, 6.226], [4.69, 2.107, 12.251], [7.301, 9.563, 6.766], [8.658, 9.953, 5.987], [0.906, 3.592, 12.122], [5.653, 7.969, 12.249], [10.303, 7.266, 7.151], [7.207, 2.106, 11.21], [10.142, 0.188, 8.082], [4.367, 7.405, 7.456], [7.87, 3.511, 11.8], [7.586, 9.566, 8.368], [0.325, 8.695, 6.498], [10.347, 1.604, 8.849], [0.586, 2.57, 6.223], [7.917, 7.283, 12.973], [6.732, 8.081, 6.363], [9.213, 9.566, 10.427], [4.425, 8.073, 9.914], [8.7, 9.513, 21.47], [5.201, 6.79, 21.669], [1.702, 8.264, 23.055], [7.159, 8.532, 19.368], [3.443, 1.869, 23.479], [-0.052, 0.428, 21.949], [5.194, 4.261, 21.473], [-0.052, 5.677, 21.956], [6.928, 0.481, 19.858], [5.203, 8.264, 23.06], [6.627, 5.337, 19.827], [0.227, 7.281, 16.017], [6.949, 0.426, 21.956], [7.532, 7.341, 16.204], [6.947, 1.866, 23.484], [6.035, 3.045, 17.875], [-0.049, 9.56, 23.422], [1.699, 6.79, 21.667], [3.342, 4.452, 15.046], [0.128, 6.645, 18.144], [1.697, 1.54, 21.663], [1.934, 10.333, 17.574], [8.695, 3.013, 23.06], [1.495, 9.517, 19.362], [8.176, 3.074, 16.201], [8.148, 0.025, 17.471], [9.285, 2.194, 14.814], [3.514, 5.515, 19.624], [1.695, 3.012, 23.056], [6.954, 9.56, 23.432], [1.992, 7.714, 18.688], [7.986, 3.046, 13.352], [3.45, 7.12, 23.479], [5.296, 5.692, 17.307], [0.024, 3.817, 15.196], [5.103, 4.126, 19.318], [1.853, 3.734, 16.168], [3.49, 6.667, 17.836], [-0.053, 1.865, 23.48], [3.449, 5.677, 21.954], [8.7, 6.79, 21.668], [1.597, 0.206, 15.716], [1.88, 4.134, 19.356], [8.698, 1.543, 21.667], [8.636, 9.929, 19.342], [0.321, 5.491, 19.764], [3.453, 9.562, 23.43], [-0.048, 7.118, 23.483], [10.167, 1.295, 12.783], [6.829, 1.509, 16.831], [5.206, 9.511, 21.474], [5.199, 1.539, 21.67], [7.757, 0.79, 14.994], [8.702, 8.264, 23.057], [6.948, 5.676, 21.957], [3.654, 3.758, 17.499], [5.57, 2.125, 15.302], [3.448, 0.426, 21.953], [6.938, 4.308, 23.434], [1.705, 9.511, 21.469], [3.407, 10.429, 19.74], [5.195, 3.014, 23.058], [5.261, 0.393, 17.671], [-0.03, 0.27, 19.832], [5.403, 9.678, 19.3], [8.689, 4.263, 21.476], [6.952, 7.116, 23.484], [1.695, 4.261, 21.473], [5.033, 3.962, 15.938], [-0.06, 4.308, 23.43], [3.444, 4.311, 23.431], [10.019, 8.489, 18.708], [8.548, 5.236, 15.674], [1.686, 5.391, 17.489], [2.011, 9.151, 14.608], [5.584, 7.101, 15.319], [8.942, 5.71, 17.672], [7.054, 6.728, 18.322], [7.465, 10.016, 12.318], [4.858, 8.062, 18.204], [8.536, 9.278, 15.679], [3.314, 7.138, 15.838], [3.51, 2.865, 19.833], [6.356, 1.283, 13.31], [1.668, 7.439, 14.917], [6.488, 8.962, 14.476], [10.244, 0.646, 15.659], [1.335, 2.789, 18.016], [9.228, 3.564, 10.934], [9.684, 9.949, 12.231], [0.836, 9.217, 11.907], [2.596, 1.851, 15.776], [3.371, 1.559, 18.086]]}, "notes_on_the_results": {"known_limit": "Where our DFT code holds a lanthanide's 4f shell in the core, it uses pslibrary's PAW files with an added f projector. That projector was set by agreement with VASP, so a repeat in VASP isn't wholly independent. "}, "run_times": ["melt and quench of 2 cells with the learned potential PET-MAD, 64 runs (165 atoms): 2,099 to 6,058 s each on 4 vCPUs (AMD EPYC, Intel Xeon).", "r²SCAN relaxation in our DFT code, 128 runs (165 atoms): 140 to 911 s each on 16 vCPUs (AMD EPYC, Intel Xeon).", "HSE06 single point in our DFT code, 4 runs (165 atoms): 481 to 736 s each on 16 vCPUs (AMD EPYC)."]}